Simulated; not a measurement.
{"formula": "C30H26N4S4", "space_group": "P-1", "property": "orbital make-up of the electronic states", "method": {"name": "r²SCAN+rVV10, with Löwdin's projections of the states", "program": "our DFT code", "known_error": "In our tests on 61 crystals, our DFT code and VASP agreed within 0.05 eV on a centre and 1 point on a share nine times in ten, but another choice of orbitals often changes a share by 10 to 60% of itself, and typically moves a centre by 0.1 eV, or by 0.3 for an early metal's d and 0.7 for a metal's p."}, "notes": ["Our DFT code projects the states on free atoms' orbitals, made orthogonal by Löwdin's method, and our own script averages over energy, so counts and shares are approximate.", "A shell's centre is the mean energy of the middle 80% of its filled states, over all its element's atoms, and its marks are the means around their 10% and 90% points. Its count includes its share of the bonds, so a formally empty shell has one too.", "Energies are from the valence-band top, and states are counted down to −12 eV. A shell may have gaps between its marks, so its centre is a mean and needn't be a level. Weight in a distant band can pull a mark far out, and the centre too.", "The shares of the highest filled and the lowest empty state are means over any states that are degenerate with them. Those within 0.3 eV can differ, since a flatter band nearby can outweigh that state.", "The rest of the states lies in shells that aren't named, such as most elements' outer s, or in no orbital, as between the atoms.", "The remaining notes are on the crystal's structure and ground state.", "In a crystal of molecules, the gap in r²SCAN+rVV10 was typically 35 to 45% narrower than by G₀W₀ in our tests."], "caution": "Some of these results are doubtful; see the notes after them.", "structure": {"cell": {"a": 7.938, "b": 8.6, "c": 11.029, "alpha": 75.33, "beta": 67.75, "gamma": 64.78}, "sites": [["C", "2i", 0.0318, 0.494, 0.1622], ["C", "2i", 0.1245, 0.5939, 0.0639], ["C", "2i", 0.156, 0.1371, 0.6201], ["C", "2i", 0.1144, 0.3157, 0.1581], ["C", "2i", 0.1122, 0.9703, 0.8186], ["C", "2i", 0.1412, 0.7902, 0.4878], ["C", "2i", 0.283, 0.2464, 0.0576], ["C", "2i", 0.2913, 0.9481, 0.8263], ["C", "2i", 0.3373, 0.1265, 0.6196], ["C", "2i", 0.3228, 0.6357, 0.4937], ["C", "2i", 0.3659, 0.3593, 0.9637], ["C", "2i", 0.4059, 0.0285, 0.7236], ["C", "2i", 0.3689, 0.5579, 0.2733], ["C", "2i", 0.3906, 0.6028, 0.6008], ["C", "2i", 0.4341, 0.5303, 0.3907], ["H", "2i", 0.1015, 0.4459, 0.7615], ["H", "2i", 0.0652, 0.7333, 0.0641], ["H", "2i", 0.016, 0.9123, 0.8963], ["H", "2i", 0.0478, 0.2306, 0.2314], ["H", "2i", 0.103, 0.8734, 0.5614], ["H", "2i", 0.1603, 0.8653, 0.3908], ["H", "2i", 0.212, 0.5873, 0.3016], ["H", "2i", 0.3057, 0.6848, 0.6804], ["H", "2i", 0.4218, 0.1917, 0.5387], ["H", "2i", 0.3395, 0.8683, 0.909], ["H", "2i", 0.3493, 0.1082, 0.0508], ["H", "2i", 0.4475, 0.4452, 0.2183], ["H", "2i", 0.5476, 0.0145, 0.7245], ["N", "2i", 0.0459, 0.0607, 0.7172], ["N", "2i", 0.2886, 0.5297, 0.966], ["S", "2i", 0.0758, 0.2577, 0.4834], ["S", "2i", 0.4105, 0.7395, 0.1551]], "relaxed_in": "r²SCAN+rVV10", "starting_structure": "a measured one from the Crystallography Open Database"}, "values": {"filled_shells": {"C 2p": {"electrons_per_atom": 2.8, "centre_eV": -5.25, "lower_mark_eV": -9.7, "upper_mark_eV": -1.7}, "H 1s": {"electrons_per_atom": 0.7, "centre_eV": -6.19, "lower_mark_eV": -10.4, "upper_mark_eV": -3.3}, "N 2p": {"electrons_per_atom": 3.6, "centre_eV": -3.99, "lower_mark_eV": -10.0, "upper_mark_eV": -1.1}, "S 3p": {"electrons_per_atom": 3.9, "centre_eV": -2.77, "lower_mark_eV": -6.8, "upper_mark_eV": -0.2}}, "shares_within_0.3_eV_of_the_valence_band_top_percent": {"S 3p": 55, "C 2p": 37, "N 2p": 5, "H 1s": 1, "the rest": 2}, "shares_within_0.3_eV_of_the_conduction_band_bottom_percent": {"C 2p": 70, "N 2p": 16, "S 3p": 5, "H 1s": 1, "the rest": 8}, "shares_of_the_highest_filled_state_percent": {"S 3p": 53, "C 2p": 41, "N 2p": 4, "H 1s": 1, "the rest": 1}, "shares_of_the_lowest_empty_state_percent": {"C 2p": 67, "N 2p": 14, "S 3p": 9, "H 1s": 1, "the rest": 8}}, "ground_state": {"method": "r²SCAN+rVV10", "program": "our DFT code", "energy_above_hull_meV_per_atom": 204, "magnetic_order": "none"}, "notes_on_the_results": {"notes": ["What a shell has below the lowest energy that is counted, as in the 2s bands of N, O and F, is left out, so its count can be short. That limit may run through a band here, so the marks and centres of H 1s and N 2p may depend on it.", "The remaining notes are on the crystal's structure and ground state.", "Its volume ends 8% smaller and its cell's a ends 6% shorter than in the measured structure from which it began. The calculation leaves out thermal and zero-point expansion."]}, "run_times": {"this_property": ["Our DFT code, r²SCAN+rVV10 single point with density of states (64 atoms, 48 k-points, 378-point k-mesh for the density of states): 7.6 min on 16 vCPUs (Intel Xeon)."]}}